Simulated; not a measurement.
{"formula": "Sc2(SeO3)2(SeO4)", "space_group": "P2_1/c", "property": "point defect", "of": {"defect": "interstitial H"}, "method": {"name": "HSE06 supercell at one k-point, with the atoms held where r²SCAN left them after a search in PBEsol, and corrected for its size", "program": "VASP 6.6.1, with our DFT code for the band gap and the permittivities, and pydefect 0.10.1 for the correction", "known_error": "This sort of defect wasn't checked systematically, but donors' levels deeper than 0.1 eV were 0.3 eV from measured ones on average, and anion vacancies' 0.5 eV."}, "notes": ["Charges from +1 to −1 were calculated, in a supercell of 120 atoms whose images lie 12.7 Å apart. There, at one mean-value k-point, away from Γ, VASP relaxed eleven defect structures with PBEsol, and then, with r²SCAN, the best at each charge that the defect held. A relaxation stops, often at its first step in the second functional, once it is predicted to gain under 4 meV more in the first or 8 meV in the second, and that gain is counted. One that runs out of steps may have up to 50 meV left. The size correction (after Kumagai and Oba) uses a static permittivity of 6.9 to 11.3 by axis.", "Only its likeliest places were calculated, so a lower one may have been missed. Only the nearest neighbours are listed, so longer bonds may be left out.", "The remaining notes are on the crystal's structure and ground state.", "The gap in r²SCAN is typically 20 to 30% too narrow, by our tests."], "caution": "Some of these results are doubtful; see the notes after them.", "values": {"host_band_gap_eV": 5.67, "stable_charges": [1, -1], "transition_levels": [{"charges": "+1/-1", "above_valence_band_eV": 3.32, "below_conduction_band_eV": 2.34}]}, "structure": {"cell": {"a": 6.555, "b": 10.881, "c": 12.775, "beta": 104.01}, "sites": [["Sc", "4e", 0.1991, 0.1602, 0.409], ["Sc", "4e", 0.2688, 0.7093, 0.5368], ["Se", "4e", 0.1397, 0.6478, 0.7794], ["Se", "4e", 0.2869, 0.1039, 0.0454], ["Se", "4e", 0.3207, 0.5304, 0.1491], ["O", "4e", 0.0701, 0.1954, 0.0011], ["O", "4e", 0.0808, 0.2208, 0.7714], ["O", "4e", 0.0896, 0.5089, 0.815], ["O", "4e", 0.1236, 0.6305, 0.0864], ["O", "4e", 0.2294, 0.5282, 0.4784], ["O", "4e", 0.2734, 0.725, 0.8833], ["O", "4e", 0.2901, 0.6357, 0.6934], ["O", "4e", 0.3121, 0.0743, 0.5531], ["O", "4e", 0.4124, 0.1808, 0.9611], ["O", "4e", 0.4913, 0.1319, 0.3688]], "relaxed_in": "r²SCAN", "starting_structure": "a measured one from the Crystallography Open Database"}, "ground_state": {"method": "r²SCAN", "program": "our DFT code", "energy_above_hull_meV_per_atom": 0, "magnetic_order": "none"}, "notes_on_the_results": {"notes": ["VASP then ran HSE06 on four of the defect's structures and on the perfect cell, with the atoms held. Those are the states that were stable in r²SCAN or might become so, and the hybrid hasn't tested any other charge. The valence-band top is the perfect cell's highest level, moved by r²SCAN's step from its k-point to the true top, and the gap of 5.7 eV is HSE06's by our DFT code.", "As the Fermi level rises through the gap, the defect's charge goes from +1 to −1. (+1/−1) lies 3.32 eV above the valence-band top and 2.34 eV below the conduction-band bottom. It takes more than one electron at once (negative U), and there the charge 0 lies 0.75 eV higher.", "Counting from the valence-band top, the study from r²SCAN's energies, in the same gap, has (+1/−1) at 3.12 eV.", "At a charge of +1, it has 1 O at 1.02 Å. At a charge of −1, it has 1 O at 1.04 Å, and one O atom has moved 1.1 Å off its site.", "At a charge of −1, HSE06 leaves a force of 0.9 eV/Å, net of any in the perfect cell, on an atom, so that state might gain up to some tenths of an eV by relaxing.", "In r²SCAN the lowest state at a charge of −1 came from the proton's own structure, and lies 1.37 eV below the best from the other starting structures. From +1 to that state the H stays bonded to O, and one Se–O bond lengthens from 1.65 to 2.73 Å.", "HSE06 often makes so wide a gap too narrow, by a few tenths of an eV or, in the widest, by over 2 eV, so levels may lie further from one edge or both than is given, and one just inside the true gap may be missed."]}, "run_times": {"this_property": ["Our DFT code, r²SCAN single point (60 atoms, 16 k-points): 17 s on 16 vCPUs (AMD EPYC).", "Our DFT code, HSE06 single point with band energies (60 atoms, 6 k-points, bands at 4 k-points): 6.6 min on 32 vCPUs (AMD EPYC).", "Our DFT code, r²SCAN single point with band energies (60 atoms, 30 k-points, bands at 4 k-points): 25 s on 16 vCPUs (AMD EPYC).", "Our DFT code, r²SCAN DFPT Γ-point phonons, permittivity and Born charges with their ground state (60 atoms, 16 k-points, further k-points of its own for the field's response): 7.9 min on 16 vCPUs (AMD EPYC).", "pydefect, finite-size charge corrections, 15 runs: 2 to 5 s each on 4 vCPUs, summing to 41 s.", "Its runs, timed or not, include those on the perfect crystal, and the semilocal search for the defect's structures."]}}